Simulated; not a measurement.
{"formula": "TaSb2", "space_group": "C2/m", "property": "orbital make-up of the electronic states", "method": {"name": "r²SCAN, with Löwdin's projections of the states", "program": "our DFT code", "known_error": "In our tests on 61 crystals, our DFT code and VASP agreed within 0.05 eV on a centre and 1 point on a share nine times in ten, but another choice of orbitals often changes a share by 10 to 60% of itself, and typically moves a centre by 0.1 eV, or by 0.3 for an early metal's d and 0.7 for a metal's p."}, "notes": ["Our DFT code projects the states on free atoms' orbitals, made orthogonal by Löwdin's method, and our own script averages over energy, so counts and shares are approximate.", "A shell's centre is the mean energy of the middle 80% of its filled states, over all its element's atoms, and its marks are the means around their 10% and 90% points. Its count includes its share of the bonds, so a formally empty shell has one too.", "Energies are from the Fermi level, and states are counted down to −17 eV. A shell may have gaps between its marks, so its centre is a mean and needn't be a level. Weight in a distant band can pull a mark far out, and the centre too.", "Densities of states are of both spins, and are converged to about 5%, except beside narrow peaks and in dips. Those at the Fermi level are averaged over about 0.1 eV, so beside a steep edge they take in its tail.", "The rest of the states lies in shells that aren't named, such as most elements' outer s, or in no orbital, as between the atoms. Most metals' empty p shells aren't projected on, so their neighbours' counts and shares take in part of that weight.", "These states are calculated without spin–orbit coupling, which would split Sb 5p and Ta 5d."], "values": {"filled_shells": {"Ta 5d": {"electrons_per_atom": 4.2, "centre_eV": -2.48, "lower_mark_eV": -6.9, "upper_mark_eV": -0.8}, "Sb 5s": {"electrons_per_atom": 1.6, "centre_eV": -9.71, "lower_mark_eV": -12.0, "upper_mark_eV": -5.0}, "Sb 5p": {"electrons_per_atom": 3.4, "centre_eV": -3.45, "lower_mark_eV": -7.4, "upper_mark_eV": -1.2}}, "states_at_the_fermi_level_per_eV_per_atom": 0.11, "mean_states_per_eV_per_atom_in_ranges_from_the_fermi_level": {"−1.5 to 0 eV": 0.48, "−0.3 to 0 eV": 0.12, "0 to 0.3 eV": 0.13, "0 to 1.5 eV": 0.45}, "shares_at_the_fermi_level_percent": {"Ta 5d": 64, "Sb 5p": 29, "Sb 5s": 4, "the rest": 3}, "states_at_the_fermi_level_per_eV_per_atom_of_its_element": {"Ta 5d": 0.22, "Sb 5s": 0.007, "Sb 5p": 0.05}}, "structure": {"cell": {"a": 10.272, "b": 3.69, "c": 8.356, "beta": 120.48}, "sites": [["Ta", "4i", 0.151, 0, 0.1893], ["Sb", "4i", 0.1483, 0, 0.5347], ["Sb", "4i", 0.4048, 0, 0.11]], "relaxed_in": "r²SCAN", "starting_structure": "a calculated one from the Materials Project"}, "ground_state": {"method": "r²SCAN", "program": "our DFT code", "energy_above_hull_meV_per_atom": 0, "magnetic_order": "none"}, "notes_on_the_results": {"notes": ["Within 1.5 eV of the Fermi level the density of states, per eV and atom and averaged over about 0.1 eV, is highest (0.85) at the lower end of that range. Within 1.5 eV of the Fermi level it is lowest (0.10) at +0.05 eV."]}, "run_times": {"this_property": ["Our DFT code, r²SCAN single point with density of states (6 atoms, 11×11×11 k-mesh, 20×20×20 k-mesh for the density of states): 43 s on 16 vCPUs (AMD EPYC)."]}}